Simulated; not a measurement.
{"formula": "TaFeRu2", "space_group": "P4/mmm", "property": "magnetic ground state among collinear orders", "method": {"name": "r²SCAN", "program": "dft", "known_error": "On metals of V to Ni other than oxides and halides in our tests, it told rightly whether a magnet has a net moment or is an antiferromagnet in 82 of 96, made strong magnets' net moments 14% too large on average, and gave moments to 13 of 22 that have no magnetic order. Its competing phases and elements may have used any of our builds. Put on one zero, their energies agreed within 0.13 meV per atom in nine of ten, but about one magnetic run in fifty ended in another state."}, "notes": ["The moments are spins alone, and a site's is that within a sphere whose radius is about 0.4 of its atom's shortest bond.", "The values with spin–orbit coupling rest on a further run, with no atom moved and the spins started along c. All the others leave it out.", "r²SCAN puts the magnetic metals Cr, Fe and Co too low in energy beside many of their compounds, so one that has been made can seem unstable, most of all where that element is among its competing phases.", "Plain r²SCAN's moments in the antiferromagnetic metals that we tested were about right where the measured ones are large, but 1 to 2 μB too high where those are about 2 μB or less. Plain r²SCAN also gives moments, small or large, to many metals that have no magnetic order."], "caution": "Some of these results are doubtful; see the notes after them.", "values": {"magnetic_order": "antiferromagnetic", "kind_of_order_is_decided_in_this_method": false, "net_moment_μB_per_formula_unit": 0.0, "site_moments_μB": {"Fe": [3.46, -3.46], "Ru": [0.63, -0.63]}, "with_spin_orbit": {"sizes_of_spin_moments_μB": {"Fe": 3.46, "Ru": 0.61}}, "without_it_on_the_same_k_points": {"sizes_of_spin_moments_μB": {"Fe": 3.46, "Ru": 0.61}}, "list_of_orders": [{"order": "the ground state's order (spins opposed in none of the Fe–Fe pairs at 3.11 Å and all at 6.02 Å)", "energy_meV_per_magnetic_atom": -3.0}, {"order": "parallel spins", "energy_meV_per_magnetic_atom": 0}, {"order": "spins opposed in none of the Fe–Fe pairs at 3.11 Å and half at 6.02 Å", "energy_meV_per_magnetic_atom": 0.2}, {"order": "spins opposed in all of the Fe–Fe pairs at 3.11 Å and all at 6.02 Å", "energy_meV_per_magnetic_atom": 89}]}, "structure": {"cell": {"a": 3.112, "c": 6.017}, "sites": [["Ta", "1a", 0, 0, 0], ["Fe", "1b", 0, 0, 0.5], ["Ru", "2h", 0.5, 0.5, 0.2562]], "relaxed_in": "r²SCAN", "starting_structure": "a calculated one from the Open Quantum Materials Database"}, "ground_state": {"method": "r²SCAN", "program": "dft", "energy_above_hull_meV_per_atom": 26}, "notes_on_the_results": {"notes": ["By their coarse meshes of k-points, the list's energies can be several meV off.", "The crystal lies 26 meV per atom above another structure of this formula, one from the Materials Project in space group Fm-3m.", "The magnetic order is undecided, since the lowest states are too close to rank with confidence. One of them has a net moment of 4.6 μB per formula unit, and the values are for another. Spins are parallel out to 4.40 Å, and opposed in all of the Fe–Fe pairs at 6.02 Å and in none at 6.22 Å. The spins form alternating (001) layers, 6.0 Å apart.", "This is the lowest state found from 11 collinear starts. The list's distances and energies, per Fe, are from rougher runs with fewer k-points, on the structure relaxed from parallel spins. With the full k-points, and relaxed only where that promised a gain, this state lies 3.4 meV per Fe below parallel spins. Relaxing this order promised next to no gain, so its structure is the one to which the parallel start relaxed. The list leaves out further states, from +98 up."]}}